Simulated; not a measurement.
{"formula": "Rb3YPu2S6", "space_group": "C2/m", "property": "magnetic ground state among collinear orders", "method": {"name": "r²SCAN+rVV10", "program": "dft", "known_error": "On compounds of Ce, Yb and the actinides in our tests, it told rightly whether a magnet has a net moment or is an antiferromagnet in 29 of 41, and gave moments to 30 of 43 that have no magnetic order."}, "notes": ["The moments are spins alone, and a site's is that within a sphere whose radius is about 0.4 of its atom's shortest bond.", "A label such as S1 counts that element's sites, in the structure's order.", "The values with spin–orbit coupling rest on a further run, with no atom moved and the spins started along c. All the others leave it out. A small change in an actinide's spin doesn't show that the coupling matters little.", "A partly filled 5f shell has several states in r²SCAN, and a calculation can end in one that is up to 0.1 eV per atom above the lowest, with another gap and another ranking of the magnetic orders.", "The moments on plutonium are the spins alone, without the orbital moment, which opposes the spin and is usually as large or larger. The real moments on plutonium, and their order, may be quite different, or they may vanish. With five 5f electrons plutonium's real moment is about 1 μB at most, and with six it is zero, so a larger spin here doesn't mean a larger real moment.", "r²SCAN puts the filled 5f levels of plutonium too high and the empty ones too low, so the real gap may be much wider than r²SCAN's.", "With spin–orbit coupling a gap in r²SCAN+rVV10 is usually too narrow, so it needn't be nearer the real one than the gap without."], "caution": "Some of these results are doubtful; see the notes after them.", "structure": {"cell": {"a": 7.144, "b": 12.376, "c": 7.944, "beta": 107.38}, "sites": [["Rb", "2a", 0, 0, 0], ["Rb", "4g", 0, 0.3327, 0], ["Y", "2d", 0, 0.5, 0.5], ["Pu", "4h", 0, 0.1666, 0.5], ["S", "4i", 0.2369, 0, 0.695], ["S", "8j", 0.2292, 0.3359, 0.6948]], "relaxed_in": "r²SCAN+rVV10", "starting_structure": "a calculated one from the Alexandria database"}, "values": {"magnetic_order": "antiferromagnetic", "kind_of_order_is_decided_in_this_method": true, "net_moment_μB_per_formula_unit": 0.0, "site_moments_μB": {"Pu": [4.74, -4.74], "S1": [0.04, -0.04], "S2": [0.04, -0.04, 0.0]}, "with_spin_orbit": {"sizes_of_spin_moments_μB": {"Pu": 4.55}}, "without_it_on_the_same_k_points": {"sizes_of_spin_moments_μB": {"Pu": 4.74}}}, "ground_state": {"method": "r²SCAN+rVV10", "program": "dft", "energy_above_hull_meV_per_atom": 0}, "notes_on_the_results": {"notes": ["By their coarse meshes of k-points, the list's energies can be several meV off.", "Spins are opposed in 1/3 of the Pu–Pu pairs at 4.12 Å.", "This is the lowest state found from 11 collinear starts. The list's distances and energies, per Pu, are from rougher runs with fewer k-points, on the structure relaxed from parallel spins. With the two compared states relaxed and with the full k-points, this state lies 6.1 meV per Pu below parallel spins. The list leaves out further states, from 0.0 up.", "In its magnetic order, a distortion shifts atoms by up to 0.02 Å, which is averaged out in the structure that is given.", "The ground state's band edges weren't searched for again with spin–orbit coupling, so its gap with that may be too wide."]}}